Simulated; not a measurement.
{"formula": "Eu3S4", "space_group": "I-43d", "property": "relaxed structure and ground state", "method": {"name": "RPBE", "program": "dft", "in_general": "The crystal is relaxed with density functional theory in a plane-wave PAW code, using RPBE, a GGA functional, with spin. DFT starts from a learned potential's guess (PET-MAD or PET-OMat) where that lies near the starting structure, and from the starting structure too where the guess goes far. A few collinear magnetic orders are tried wherever a moment survives, and the relaxation keeps the starting symmetry unless such an order lowers it. All this is at 0 K, for perfectly ordered crystals, without zero-point energy, spin–orbit coupling, a Hubbard U or long-range dispersion forces.", "caveats": ["The ground state's runs didn't search the filling of the open d or f shell, so a state of lower energy, perhaps with a gap, may have been missed."]}, "notes": ["Eu's 4f electrons are in the valence. Functionals often place such levels poorly, and we haven't tested RPBE on them."], "values": {"volume_Å3_per_atom": 23.51, "density_g_per_cm3": 5.89, "formation_energy_eV_per_atom": -1.816, "band_gap_eV": 0.0, "magnetic_order": "ferromagnetic", "net_spin_moment_μB_per_formula_unit": 19.0, "largest_atomic_spin_moment_μB": 6.46}, "structure": {"cell": {"a": 8.699}, "sites": [["Eu", "12a", 0.375, 0, 0.25], ["S", "16c", 0.0704, 0.0704, 0.0704]], "relaxed_in": "RPBE", "starting_structure": "a measured one from the Crystallography Open Database", "before_relaxation": {"space_group": "I-43d", "cell": {"a": 8.527}, "sites": [["Eu", "12a", 0.375, 0, 0.25], ["S", "16c", 0.0721, 0.0721, 0.0721]]}}, "measured": ["Measured at an unlisted temperature: a = 8.527 Å (Palazzi and Jaulmes, Materials Research Bulletin 13, 1153, 1978; COD 1525042). The relaxed volume is 6.2% larger. In the measured cell, the relaxed fractional coordinates put every atom within 0.03 Å of its measured place."], "notes_on_the_results": {"notes": ["Relaxed Eu₃S₄: space group I-43d, 14 atoms in the primitive cell, 23.51 Å³ per atom, 5.89 g/cm³", "Neighbours: Eu has 8 S (4 at 2.89 and 4 at 3.14 Å). S has 6 Eu (3 at 2.89 and 3 at 3.14 Å).", "Formation energy: −1.816 eV per atom, from hcp Eu (space group P6_3/mmc, ferromagnetic in RPBE; RPBE puts this form 24 meV per atom lower than bcc Eu) and orthorhombic S₈ (space group Fddd).", "Magnetism: ferromagnetic, with a net moment of 19.00 μB per formula unit (μ₀M = 1.346 T). The pairs that S bridges at over 140° are Eu–S–Eu at 5.96 Å (162°). The moments within atomic spheres, whose radii are about 0.4 of each atom's shortest bond and so grow with it, are Eu 6.46, S −0.18 μB.", "This is the lowest state found from 13 collinear starts. On the structure relaxed from parallel spins, rougher runs with fewer k-points give the states these energies in meV per Eu, by the share of Eu–Eu pairs that are opposed: parallel, 0; half at 4.07 Å, all at 4.86 Å and half at 5.96 Å, +51; half at 4.07 Å, half at 4.86 Å and half at 5.96 Å, +52; 2/3 at 4.07 Å, none at 4.86 Å and 2/3 at 5.96 Å, +54. With each relaxed and with the full k-points, the best other state lies 51 meV per Eu higher. The list leaves out further states, from +56 up.", "Band gap (RPBE): none, so it is a metal. The density of states at the Fermi level, averaged over about 0.1 eV, is 1.54 per eV per atom. Its spin polarisation is 100%, in favour of the majority spin. It is a half-metal: the minority spin has a gap of 3.03 eV, with the Fermi level 0.45 eV above the gap's lower edge."]}, "run_times": {"this_calculation": ["RPBE single point, 16 runs (14 atoms, spin-polarised): from 7 s (3×3×3 k-mesh) to 34 s (7×7×7 k-mesh) on 4 vCPUs (AMD EPYC), summing to 4.3 min.", "RPBE single point, 3 runs (spin-polarised): from 18 s (28 atoms, 54 k-points, light settings) to 46 s (14 atoms, 7×7×7 k-mesh) on 16 vCPUs, summing to 91 s.", "RPBE relaxation, 2 runs (14 atoms, spin-polarised): 9 s (5×5×5 k-mesh, 5 steps) and 37 s (7×7×7 k-mesh, 4 steps) on 16 vCPUs (Intel Xeon).", "RPBE single point with band energies, 2 runs (14 atoms, 7×7×7 k-mesh, bands at 47 k-points, spin-polarised): 16 to 17 s each on 16 vCPUs (AMD EPYC).", "RPBE single point with band energies (14 atoms, 7×7×7 k-mesh, bands at 2 k-points, spin-polarised): 24 s on 4 vCPUs (AMD EPYC).", "Together these used 64 vCPU-minutes."]}}